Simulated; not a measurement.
{"formula": "Y3O2(SeO3)2Cl", "space_group": "Pnma", "property": "band gap", "method": {"name": "HSE06, without phonons or spin–orbit coupling, but for the values that name the coupling", "program": "dft", "known_error": "In our tests on crystals other than halides to which it gave 4 to 6 eV, HSE06 missed 14 measured band gaps by 0.4 eV on average, nearly always too narrow, and 28 edges of absorption by as much, either way."}, "notes": ["HSE06's band edges were sought on its k-mesh, at points where the ground state's bands lie at or near their edges, and where its own levels pointed to a narrower gap. So a place that symmetry doesn't fix is usually taken from those bands, and is only rough.", "Coordinates of k are in the reciprocal axes of the conventional cell."], "values": {"band_gap_eV": 5.85, "gap_type": "indirect, but nearly direct", "valence_top_at": "Γ", "conduction_bottom_at": "near k = (0.07, 0, 0.37)", "least_direct_gap_eV": 5.87, "least_direct_gap_at": "near k = (0, 0, 0.22)", "band_gap_with_spin_orbit_eV": 5.85}, "structure": {"cell": {"a": 5.497, "b": 14.66, "c": 11.015}, "sites": [["Y", "4c", 0.0572, 0.25, 0.1466], ["Y", "8d", 0.0693, 0.068, 0.3572], ["Se", "8d", 0.0876, 0.6074, 0.1238], ["Cl", "4c", 0.0744, 0.25, 0.4773], ["O", "8d", 0.0763, 0.1358, 0.9983], ["O", "8d", 0.081, 0.0213, 0.8112], ["O", "8d", 0.1803, 0.0454, 0.5578], ["O", "8d", 0.1908, 0.6531, 0.744]], "relaxed_in": "r²SCAN", "starting_structure": "a calculated one from the Materials Project"}, "ground_state": {"method": "r²SCAN", "program": "dft", "energy_above_hull_meV_per_atom": 0, "band_gap_eV": 4.83, "magnetic_order": "none"}, "notes_on_the_results": {"notes": ["At their nearest, the two edges' k-points lie 0.22 Å⁻¹ apart.", "Spin–orbit coupling doesn't change the gap in r²SCAN on this structure, and so is taken not to change HSE06's."]}, "run_times": {"this_property": ["HSE06 single point with band energies (56 atoms, 6 k-points, bands at 8 k-points): 65 s on 32 vCPUs (Intel Xeon).", "r²SCAN+SOC single point with band energies (56 atoms, 12 k-points, with a search for the band edges over many further k-points): 69 s on 16 vCPUs (AMD EPYC).", "Together these used 53 vCPU-minutes.", "Of these, the runs added for a study of the band edges with spin–orbit coupling (methods run: r²SCAN+SOC) used 18 vCPU-minutes.", "A calculation may also rest on runs that weren't added for it."]}}